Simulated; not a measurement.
{"formula": "MgCrO3", "space_group": "P-1", "property": "orbital make-up of the electronic states", "method": {"name": "r²SCAN+U (U = 1 eV on Cr), with Löwdin's projections of the states", "program": "our DFT code", "known_error": "In our tests on eleven compounds of Cr to Ni, VASP's U, which acts on other orbitals than our DFT code's, gave the d states 1 to 9 points more of the valence edge, in one made the lowest empty state another band's, and moved the d states' centre up by up to 0.4 eV and the anion's p down by up to 0.6 in the five where those were compared, while another choice of orbitals often changes a share by 10 to 60% of itself."}, "notes": ["Our DFT code projects the states on free atoms' orbitals, made orthogonal by Löwdin's method, and our own script averages over energy, so counts and shares are approximate.", "A shell's centre is the mean energy of the middle 80% of its filled states, over all its element's atoms, and its marks are the means around their 10% and 90% points. Its count includes its share of the bonds, so a formally empty shell has one too.", "What a shell has below the lowest energy that is counted, as in the 2s bands of N, O and F, is left out, so its count can be short.", "Energies are from the valence-band top, and states are counted down to −12 eV. A shell may have gaps between its marks, so its centre is a mean and needn't be a level. Weight in a distant band can pull a mark far out, and the centre too.", "The U lowers the filled states of the shell that it acts on and raises the empty ones, so these figures depend on its size.", "The shares of the highest filled and the lowest empty state are means over any states that are degenerate with them. Those within 0.3 eV can differ, since a flatter band nearby can outweigh that state.", "The rest of the states lies in shells that aren't named, such as most elements' outer s, or in no orbital, as between the atoms. Most metals' empty p shells aren't projected on, so their neighbours' counts and shares take in part of that weight.", "The remaining notes are on the crystal's structure and ground state.", "r²SCAN+U can choose the wrong magnetic order, or give one to a crystal that really has none.", "With a U, an order of the d orbitals can distort a crystal far more than it really does."], "caution": "The crystal's structure or ground state is in some doubt; see the notes after the results.", "structure": {"cell": {"a": 4.911, "b": 4.977, "c": 5.337, "alpha": 92.37, "beta": 115.64, "gamma": 118.55}, "sites": [["Mg", "2i", 0.2089, 0.3492, 0.0739], ["Cr", "2i", 0.1962, 0.836, 0.5403], ["O", "2i", 0.0171, 0.9573, 0.7344], ["O", "2i", 0.2886, 0.5684, 0.7279], ["O", "2i", 0.3152, 0.7783, 0.2581]], "relaxed_in": "r²SCAN+U (U = 1 eV on Cr)", "starting_structure": "a calculated one from the Alexandria database"}, "values": {"filled_shells": {"Cr 3d": {"electrons_per_atom": 3.9, "centre_eV": -3.34, "lower_mark_eV": -5.8, "upper_mark_eV": -0.5}, "O 2p": {"electrons_per_atom": 5.1, "centre_eV": -3.38, "lower_mark_eV": -5.5, "upper_mark_eV": -1.4}}, "shares_within_0.3_eV_of_the_valence_band_top_percent": {"O 2p": 49, "Cr 3d": 46, "the rest": 4}, "shares_within_0.3_eV_of_the_conduction_band_bottom_percent": {"Cr 3d": 64, "O 2p": 30, "the rest": 6}, "shares_of_the_highest_filled_state_percent": {"O 2p": 55, "Cr 3d": 42, "the rest": 3}, "shares_of_the_lowest_empty_state_percent": {"Cr 3d": 61, "O 2p": 31, "the rest": 8}, "other_spins_edge_below_the_valence_band_top_eV": 1.24, "other_spins_edge_above_the_conduction_band_bottom_eV": 1.56, "top_and_bottom_have_opposite_spins": false}, "ground_state": {"method": "r²SCAN+U", "program": "our DFT code", "energy_above_hull_meV_per_atom": 68, "magnetic_order": "ferromagnetic", "kind_of_order_is_decided_in_this_method": false}, "notes_on_the_results": {"notes": ["The remaining notes are on the crystal's structure and ground state.", "The crystal's relaxation began in space group R-3 with 10 atoms in the primitive cell, and didn't keep that symmetry.", "Learned potentials relaxed some other structures of this formula and put them higher, and DFT didn't calculate them, so one may still be lower.", "The magnetic order is undecided, since the lowest states are too close to rank with confidence.", "The electrons with a U may settle in several states, and this is the lowest that a search found in this cell.", "In our tests on oxides of tetravalent or pentavalent Cr, so narrow a gap in r²SCAN with a U was typically a quarter of HSE06's. So it may be several times too narrow, though the only one that we could set against measurement was too wide."]}, "run_times": {"this_property": ["Our DFT code, r²SCAN+U single point with density of states (10 atoms, 392 k-points, 2,520-point k-mesh for the density of states, spin-polarised): 83 s on 16 vCPUs (AMD EPYC)."]}}